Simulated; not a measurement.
{"formula": "Li3SbO4", "space_group": "P2/c", "property": "point defect", "of": {"defect": "O vacancy", "site": ["O", "4g", 0.255, 0.1386, 0.0227]}, "method": {"name": "DD-RSH-CAM supercell at one k-point, with the atoms held where r²SCAN left them after a search in PBEsol, and corrected for its size", "program": "Our DFT code for the hybrid's energies, with VASP 6.6.1 for the search and the defect's orbitals, our DFT code for the band gap and the permittivities, and pydefect 0.10.1 for the correction", "known_error": "Seven anion vacancies' levels were 0.2 eV from measured ones on average. Those checks against measurement, and any on this hybrid's levels in the notes, took its energies from VASP, and weren't repeated with our DFT code's, which are used here."}, "notes": ["In our tests on nine oxides of Zn, Cd or main-group metals, DD-RSH-CAM's gap was always wider than the measured one, by 0.7 eV on average. So this gap may be too wide, and levels may lie nearer one edge or both than is given.", "The remaining notes are on the crystal's structure and ground state.", "The gap in r²SCAN is typically 20 to 30% too narrow, by our tests."], "caution": "Some of these results are doubtful; see the notes after them.", "values": {"host_band_gap_eV": 7.06, "stable_charges": [2, 0], "further_charges_may_be_stable": true, "transition_levels": [{"charges": "+2/0", "above_valence_band_eV": 3.86, "below_conduction_band_eV": 3.21}]}, "structure": {"cell": {"a": 5.113, "b": 6.079, "c": 5.113, "beta": 108.54}, "sites": [["Li", "2e", 0, 0.0709, 0.25], ["Li", "2e", 0, 0.6469, 0.25], ["Li", "2f", 0.5, 0.8891, 0.25], ["Sb", "2f", 0.5, 0.3555, 0.25], ["O", "4g", 0.255, 0.1386, 0.0227], ["O", "4g", 0.2762, 0.3977, 0.5061]], "relaxed_in": "r²SCAN", "starting_structure": "a measured one from the Crystallography Open Database"}, "ground_state": {"method": "r²SCAN", "program": "our DFT code", "energy_above_hull_meV_per_atom": 0, "magnetic_order": "none"}, "notes_on_the_results": {"notes": ["Charges from +2 to 0 were calculated, in a supercell of 96 atoms whose images lie 9.9 Å apart. There, at one mean-value k-point, away from Γ, VASP relaxed seven defect structures with PBEsol, and then, with r²SCAN, the best at each charge that the defect held. A relaxation stops, often at its first step in the second functional, once it is predicted to gain under 4 meV more in the first or 8 meV in the second, and that gain is counted. One that runs out of steps may have up to 50 meV left. The size correction (after Kumagai and Oba) uses a static permittivity of 11.6 to 14.1 by axis. Of two sites it is on the one that is lowest at a charge of +2, by 0.38 eV in PBEsol. Its other charges were started only there, and on another site its levels may differ.", "VASP then ran DD-RSH-CAM on three of the defect's structures and on the perfect cell, with the atoms held. Those are the states that were stable in r²SCAN or might become so, and the hybrid hasn't tested any other charge. The valence-band top is the perfect cell's highest level, moved by r²SCAN's step from its k-point to the true top, and the gap of 7.1 eV is DD-RSH-CAM's by our DFT code. These values leave out spin–orbit coupling, which hardly changes the ground state's gap. DD-RSH-CAM's share of exact exchange falls from 100% at short range to 30% at long range, which is the inverse of the crystal's electronic permittivity, and is half way between at 0.3 Å. Our DFT code then ran each of VASP's DD-RSH-CAM supercells again, with its own PAW files, starting from VASP's spins, and sought no other spin. The hybrid's energies and forces, the potentials for its size corrections and the perfect cell's levels are all our DFT code's. VASP's runs give only the shapes and heights of the defect's orbitals, which decide whether a state counts, and the atoms' shares of the spin.", "As the Fermi level rises through the gap, the defect's charge goes from +2 to 0. (+2/0) lies 3.86 eV above the valence-band top and 3.21 eV below the conduction-band bottom. It takes more than one electron at once, but there the charge +1 lies 0.04 eV higher, so near that a negative U isn't shown. No negative state was found to be stable in the gap.", "Counting from the valence-band top, the study from r²SCAN's energies, in HSE06's gap of 5.1 eV, has (+2/+1) at 2.31 eV; (+1/0) at 2.42 eV. That puts (+2/+1) 2.84 eV and (+1/0) 2.73 eV below HSE06's conduction-band bottom.", "At a charge of +2, its nearest Sb (at first 1.93 Å away) moves about 0.3 Å outwards, and its 5 nearest Li (at first 2.03 to 2.16 Å away) move by 0.2 to 0.5 Å outwards. At a charge of 0, its nearest Sb (at first 1.93 Å away) moves about 0.25 Å inwards, and its 5 nearest Li (at first 2.03 to 2.16 Å away) move about 0.25 Å outwards.", "At a charge of +1, DD-RSH-CAM leaves a force of 1.2 eV/Å, net of any in the perfect cell, on an atom of a localised state that misses being stable by 0.04 eV, so that state might gain up to some tenths of an eV by relaxing.", "No run was made at a negative charge, since the search stops where PBEsol shows no level of the defect's own for more electrons, so such a state isn't ruled out."]}, "run_times": {"this_property": ["Our DFT code, r²SCAN DFPT permittivity and Born charges with their ground state (16 atoms, 60 k-points, further k-points of its own for the field's response): 11 s on 16 vCPUs (AMD EPYC).", "Our DFT code, RPA@r²SCAN dielectric matrix at one q-point with its ground state (16 atoms, 4 k-points, 628 empty bands, 150 eV screening cutoff): 11 s on 16 vCPUs (AMD EPYC).", "Our DFT code, DD-RSH-CAM single point (16 atoms, 45 k-points): 21 s on 16 vCPUs (AMD EPYC).", "Our DFT code, DD-RSH-CAM's screened stand-in single point with band energies (16 atoms, 45 k-points, bands at 2 k-points): 94 s on 16 vCPUs (Intel Xeon).", "Our DFT code, r²SCAN single point (16 atoms, 60 k-points): 8 s on 4 vCPUs (Intel Xeon 6975P-C).", "Our DFT code, HSE06 single point with band energies (16 atoms, 45 k-points, bands at 2 k-points): 59 s on 16 vCPUs (Intel Xeon).", "Our DFT code, r²SCAN single point with band energies (16 atoms, 126 k-points, bands at 4 k-points): 13 s on 4 vCPUs (Intel Xeon 6975P-C).", "Our DFT code, r²SCAN DFPT Γ-point phonons, permittivity and Born charges with their ground state (16 atoms, 60 k-points, further k-points of its own for the field's response): 26 s on 16 vCPUs (AMD EPYC).", "pydefect, finite-size charge corrections, 11 runs: 2 to 3 s each on 4 vCPUs, summing to 27 s.", "Our DFT code, DD-RSH-CAM single point of a supercell, 4 runs (1 k-point): from 4.7 min (96 atoms) to 8.3 min (95 atoms) on 4 vCPUs (Intel Xeon), summing to 25 min.", "Its runs, timed or not, include those on the perfect crystal, and the semilocal search for the defect's structures."]}}